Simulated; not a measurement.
{"series": "Ions by the loss of O from POIₙ, in the gas", "what_changes": "the number of I ligands, n", "about": "These values are gathered from the members' own records, and the series may have further members that aren't given here. A pair of members is compared in the methods that have both. The methods disagree on it if two put it in opposite orders, each by more than any stated margin, and it's otherwise too close to tell if one is within that margin. Signs are counted likewise. A percentage is null where the mean size is within the margin. Agreement between methods doesn't show that they're right.", "quantities": [{"quantity": "the threshold at 0 K of dissociative attachment, with the electron on what is lost, in eV", "methods_and_checks": ["A threshold is the least energy that an electron has to bring for the parts at rest, with no barrier or resonance calculated, and a negative one means that the step gives out energy. Single points in PySCF, in a triple-zeta basis with diffuse functions (quadruple zeta for CCSD(T)), on ωB97X-D3(BJ) structures, with a shared spin–orbit shift and, unless the value is vertical, zero-point energy. A member may never have been made. Each ion has the lowest form that any start reached. Other isomers weren't searched for, and may lie lower. Thresholds of attachment aren't checked against measurements."], "members": [{"member": "e⁻ + PO → P + O⁻", "ωB97M-V": 4.76, "PBE0-D3(BJ)": 4.58, "r²SCAN-D4": 4.6, "B2GP-PLYP-D3(BJ)": 4.67, "CCSD(T)": 4.6}, {"member": "e⁻ + POI → PI + O⁻", "ωB97M-V": 4.89, "PBE0-D3(BJ)": 4.68, "r²SCAN-D4": 4.73, "B2GP-PLYP-D3(BJ)": 4.83, "CCSD(T)": 4.84}, {"member": "e⁻ + POI2 → PI2 + O⁻", "ωB97M-V": 3.38, "PBE0-D3(BJ)": 3.43, "r²SCAN-D4": 3.55, "B2GP-PLYP-D3(BJ)": 3.45, "CCSD(T)": 3.42}], "agreement": {"margin": 0.05, "all methods": {"on_each_member's_sign": {"agree": 3, "disagree": 0}, "on_each_pair's_order": {"agree": 3, "disagree": 0}}, "PBE0-D3(BJ) against ωB97M-V": {"on_each_member's_sign": {"agree": 3, "disagree": 0}, "on_each_pair's_order": {"agree": 3, "disagree": 0}, "mean_difference": -0.113, "mean_absolute_difference_as_percent_of_the_mean_size": 3.4, "mean_absolute_difference_in_changes_between_members_as_percent_of_their_mean_size": 17.2}, "r²SCAN-D4 against ωB97M-V": {"on_each_member's_sign": {"agree": 3, "disagree": 0}, "on_each_pair's_order": {"agree": 3, "disagree": 0}, "mean_difference": -0.05, "mean_absolute_difference_as_percent_of_the_mean_size": 3.8, "mean_absolute_difference_in_changes_between_members_as_percent_of_their_mean_size": 21.9}, "B2GP-PLYP-D3(BJ) against ωB97M-V": {"on_each_member's_sign": {"agree": 3, "disagree": 0}, "on_each_pair's_order": {"agree": 3, "disagree": 0}, "mean_difference": -0.0267, "mean_absolute_difference_as_percent_of_the_mean_size": 1.7, "mean_absolute_difference_in_changes_between_members_as_percent_of_their_mean_size": 10.6}, "CCSD(T) against ωB97M-V": {"on_each_member's_sign": {"agree": 3, "disagree": 0}, "on_each_pair's_order": {"agree": 3, "disagree": 0}, "mean_difference": -0.0567, "mean_absolute_difference_as_percent_of_the_mean_size": 1.9, "mean_absolute_difference_in_changes_between_members_as_percent_of_their_mean_size": 13.2}}}, {"quantity": "the threshold at 0 K of dissociative ionisation, in eV", "methods_and_checks": ["A threshold is the least energy that an electron has to bring for the parts at rest, with no barrier or resonance calculated, and a negative one means that the step gives out energy. Single points in PySCF, in a triple-zeta basis with diffuse functions (quadruple zeta for CCSD(T)), on ωB97X-D3(BJ) structures, with a shared spin–orbit shift and, unless the value is vertical, zero-point energy. A member may never have been made. Each ion has the lowest form that any start reached. Other isomers weren't searched for, and may lie lower. The check that follows covers only the members that are marked as within it. On 16 measured thresholds of dissociative ionisation (of halomethanes, three hydrides and three carbonyls), ωB97M-V is off by a mean of 0.25 eV (2.1%), which passes the limit of 3% that was set beforehand, as do its trends."], "members": [{"member": "e⁻ + PO → P⁺ + O + 2 e⁻", "ωB97M-V": 16.48, "PBE0-D3(BJ)": 16.46, "r²SCAN-D4": 16.7, "B2GP-PLYP-D3(BJ)": 16.39, "CCSD(T)": 16.48}, {"member": "e⁻ + POI → PI⁺ + O + 2 e⁻", "ωB97M-V": 14.93, "PBE0-D3(BJ)": 14.75, "r²SCAN-D4": 14.94, "B2GP-PLYP-D3(BJ)": 14.78, "CCSD(T)": 14.81}, {"member": "e⁻ + POI2 → PI2⁺ + O + 2 e⁻", "ωB97M-V": 12.97, "PBE0-D3(BJ)": 12.96, "r²SCAN-D4": 13.17, "B2GP-PLYP-D3(BJ)": 12.87, "CCSD(T)": 12.89}], "agreement": {"margin": 0.05, "all methods": {"on_each_member's_sign": {"agree": 3, "disagree": 0}, "on_each_pair's_order": {"agree": 3, "disagree": 0}}, "PBE0-D3(BJ) against ωB97M-V": {"on_each_member's_sign": {"agree": 3, "disagree": 0}, "on_each_pair's_order": {"agree": 3, "disagree": 0}, "mean_difference": -0.07, "mean_absolute_difference_as_percent_of_the_mean_size": 0.5, "mean_absolute_difference_in_changes_between_members_as_percent_of_their_mean_size": 4.8}, "r²SCAN-D4 against ωB97M-V": {"on_each_member's_sign": {"agree": 3, "disagree": 0}, "on_each_pair's_order": {"agree": 3, "disagree": 0}, "mean_difference": 0.143, "mean_absolute_difference_as_percent_of_the_mean_size": 1.0, "mean_absolute_difference_in_changes_between_members_as_percent_of_their_mean_size": 6.0}, "B2GP-PLYP-D3(BJ) against ωB97M-V": {"on_each_member's_sign": {"agree": 3, "disagree": 0}, "on_each_pair's_order": {"agree": 3, "disagree": 0}, "mean_difference": -0.113, "mean_absolute_difference_as_percent_of_the_mean_size": 0.8, "mean_absolute_difference_in_changes_between_members_as_percent_of_their_mean_size": 1.7}, "CCSD(T) against ωB97M-V": {"on_each_member's_sign": {"agree": 3, "disagree": 0}, "on_each_pair's_order": {"agree": 3, "disagree": 0}, "mean_difference": -0.0667, "mean_absolute_difference_as_percent_of_the_mean_size": 0.5, "mean_absolute_difference_in_changes_between_members_as_percent_of_their_mean_size": 3.4}}}, {"quantity": "the threshold at 0 K of dissociative attachment, with the electron on what remains, in eV", "methods_and_checks": ["A threshold is the least energy that an electron has to bring for the parts at rest, with no barrier or resonance calculated, and a negative one means that the step gives out energy. Single points in PySCF, in a triple-zeta basis with diffuse functions (quadruple zeta for CCSD(T)), on ωB97X-D3(BJ) structures, with a shared spin–orbit shift and, unless the value is vertical, zero-point energy. A member may never have been made. Each ion has the lowest form that any start reached. Other isomers weren't searched for, and may lie lower. Thresholds of attachment aren't checked against measurements."], "members": [{"member": "e⁻ + PO → P⁻ + O", "ωB97M-V": 5.45, "PBE0-D3(BJ)": 5.18, "r²SCAN-D4": 5.32, "B2GP-PLYP-D3(BJ)": 5.38, "CCSD(T)": 5.31}, {"member": "e⁻ + POI → PI⁻ + O", "ωB97M-V": 4.88, "PBE0-D3(BJ)": 4.67, "r²SCAN-D4": 4.88, "B2GP-PLYP-D3(BJ)": 4.85, "CCSD(T)": 4.79}, {"member": "e⁻ + POI2 → PI2⁻ + O", "ωB97M-V": 2.73, "PBE0-D3(BJ)": 2.85, "r²SCAN-D4": 3.16, "B2GP-PLYP-D3(BJ)": 2.84, "CCSD(T)": 2.71}], "agreement": {"margin": 0.05, "all methods": {"on_each_member's_sign": {"agree": 3, "disagree": 0}, "on_each_pair's_order": {"agree": 3, "disagree": 0}}, "PBE0-D3(BJ) against ωB97M-V": {"on_each_member's_sign": {"agree": 3, "disagree": 0}, "on_each_pair's_order": {"agree": 3, "disagree": 0}, "mean_difference": -0.12, "mean_absolute_difference_as_percent_of_the_mean_size": 4.6, "mean_absolute_difference_in_changes_between_members_as_percent_of_their_mean_size": 14.3}, "r²SCAN-D4 against ωB97M-V": {"on_each_member's_sign": {"agree": 3, "disagree": 0}, "on_each_pair's_order": {"agree": 3, "disagree": 0}, "mean_difference": 0.1, "mean_absolute_difference_as_percent_of_the_mean_size": 4.3, "mean_absolute_difference_in_changes_between_members_as_percent_of_their_mean_size": 20.6}, "B2GP-PLYP-D3(BJ) against ωB97M-V": {"on_each_member's_sign": {"agree": 3, "disagree": 0}, "on_each_pair's_order": {"agree": 3, "disagree": 0}, "mean_difference": 0.00333, "mean_absolute_difference_as_percent_of_the_mean_size": 1.6, "mean_absolute_difference_in_changes_between_members_as_percent_of_their_mean_size": 6.6}, "CCSD(T) against ωB97M-V": {"on_each_member's_sign": {"agree": 3, "disagree": 0}, "on_each_pair's_order": {"agree": 3, "disagree": 0}, "mean_difference": -0.0833, "mean_absolute_difference_as_percent_of_the_mean_size": 1.9, "mean_absolute_difference_in_changes_between_members_as_percent_of_their_mean_size": 4.4}}}]}